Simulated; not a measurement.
{"formula": "Sc4In2O9", "space_group": "P-3c1", "property": "point defect", "of": {"defect": "Cl on O's site", "site": ["O", "6f", 0.3069, 0, 0.25]}, "method": {"name": "HSE06 supercell at one k-point, with the atoms held where r²SCAN left them after a search in PBEsol, and corrected for its size", "program": "VASP 6.6.1, with our DFT code for the band gap and the permittivities, and pydefect 0.10.1 for the correction"}, "notes": ["Only the nearest neighbours are listed, so longer bonds may be left out.", "The remaining notes are on the crystal's structure and ground state.", "The gap in r²SCAN is typically 20 to 30% too narrow, by our tests."], "caution": "Some of these results are doubtful; see the notes after them.", "values": {"host_band_gap_eV": 5.43, "stable_charges": null, "transition_levels": [{"charges": "+1/-1", "above_valence_band_eV": null, "below_conduction_band_eV": null}]}, "structure": {"cell": {"a": 5.382, "c": 14.412}, "sites": [["Sc", "4d", "1/3", "2/3", 0.022], ["Sc", "4d", "1/3", "2/3", 0.3116], ["In", "4c", 0, 0, 0.1426], ["O", "6f", 0.3069, 0, 0.25], ["O", "12g", 0.0339, 0.3764, 0.9177]], "relaxed_in": "r²SCAN", "starting_structure": "a calculated one from the Alexandria database"}, "ground_state": {"method": "r²SCAN", "program": "our DFT code", "energy_above_hull_meV_per_atom": 45, "magnetic_order": "none"}, "notes_on_the_results": {"notes": ["Charges from +1 to −1 were calculated, in a supercell of 120 atoms whose images lie 10.8 Å apart. There, at one mean-value k-point, away from Γ, VASP relaxed 13 defect structures with PBEsol, and then, with r²SCAN, the best at each charge that the defect held. A relaxation stops, often at its first step in the second functional, once it is predicted to gain under 4 meV more in the first or 8 meV in the second, and that gain is counted. One that runs out of steps may have up to 50 meV left. The size correction (after Kumagai and Oba) uses a static permittivity of 15.8 to 17.3 by axis. Of two sites it is on the one that is lowest at a charge of +1, by 0.14 eV in PBEsol. Its other charges were started only there, and on another site its levels may differ.", "VASP then ran HSE06 on four of the defect's structures and on the perfect cell, with the atoms held. Those are the states that were stable in r²SCAN or might become so, and the hybrid hasn't tested any other charge. The valence-band top is the perfect cell's highest level, moved by r²SCAN's step from its k-point to the true top, and the gap of 5.4 eV is HSE06's by our DFT code.", "As the Fermi level rises through the gap, the defect's charge seems to go from +1 to −1. (+1/−1) isn't settled: at a charge of 0, the study in r²SCAN, with self-interaction taken out, traps its electron, and the hybrid binds it less than that study does, and by under 0.6 eV if at all, on a structure from that study. Whatever that state's energy, the charges +1 and −1 cross 4.80 eV above the valence-band top and 0.63 eV below the conduction-band bottom, so the donor level is at least that deep. The charge of −1 may not be stable at all, since the state at a charge of 0 may lie lower.", "Counting from the valence-band top, the study from r²SCAN's energies, in the same gap, has (+1/0) at 4.62 eV; (0/−1) unsettled at 4.82 eV. That study's energy at a charge of 0 isn't plain r²SCAN's, whose self-interaction tends to spread a carrier. The trapped electron's energy is taken from its orbital, as calculated in the same structure without that carrier. Not all of that study's levels are settled.", "At a charge of +1, it has 2 Sc at 2.39 Å and 2 In at 2.57 Å, where O had 2 Sc at 2.07 Å and 2 In at 2.26 Å. At a charge of −1, it has 2 Sc at 2.42 Å, 2 In at 2.53 to 2.85 Å and 1 O at 2.95 Å, where O had 2 Sc at 2.07 Å, 2 In at 2.26 Å and 1 O at 3.02 Å, and one In atom has moved 1.0 Å away from the defect's site.", "With self-interaction taken out, the study in r²SCAN traps an electron 0.81 eV from the conduction-band bottom, at a charge of 0. Methods can differ by half an eV or more on such a carrier, even on one structure.", "These further numbers aren't settled. A state at a charge of 0 isn't counted, since a carrier is bound less than in r²SCAN with its self-interaction taken out. If it is counted, then by HSE06's own states, at +1, 0 and −1, the metastable (+1/0) lies 0.35 eV below the conduction-band bottom.", "HSE06 often makes so wide a gap too narrow, by a few tenths of an eV or, in the widest, by over 2 eV, so levels may lie further from one edge or both than is given, and one just inside the true gap may be missed."], "on_the_method": {"known_error": "Twenty donors' levels were 0.13 eV from measured ones on average, but the eight deeper than 0.1 eV were 0.3 off and the worst 1.2."}}, "run_times": {"this_property": ["Our DFT code, r²SCAN single point (30 atoms, 36 k-points): 14 s on 4 vCPUs (Intel Xeon).", "Our DFT code, HSE06 single point (30 atoms, 36 k-points): 87 s on 16 vCPUs (AMD EPYC).", "Our DFT code, r²SCAN single point with band energies (30 atoms, 72 k-points, bands at 4 k-points): 19 s on 4 vCPUs (AMD EPYC).", "Our DFT code, r²SCAN DFPT Γ-point phonons, permittivity and Born charges with their ground state (30 atoms, 36 k-points, further k-points of its own for the field's response): 64 s on 16 vCPUs (AMD EPYC).", "pydefect, finite-size charge corrections, 18 runs: 2 to 3 s each on 4 vCPUs, summing to 42 s.", "Its runs, timed or not, include those on the perfect crystal, and the semilocal search for the defect's structures."]}}